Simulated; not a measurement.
{"material": "amorphous SiO₂/largely crystalline HfO₂ with an oxide layer of 75% Zr and 25% Ca", "family": "dipole layers between amorphous silica and largely crystalline hafnia", "design": {"dopant": "Zr", "codopant": "Ca", "share": 25}, "added_cations_1e14_per_cm2": {"Ca": 1.81, "Zr": 5.44}, "method": "Learned potentials made this structure. NEP89 quenched the two films, and PET-MAD relaxed them, and then, with every mass set to 25 u, melted the middle of the stack at 5000 K, held it at 3200 K for 4.5 ps, cooled it to 1400 K in 9 ps and then to 100 K, and relaxed it. r²SCAN at 500 eV (PAW, Γ point, dipole correction) then relaxed it for up to 12 steps, towards 0.12 eV/Å. Atoms tagged 0 stayed where the potentials put them, and those tagged 2 moved as one body. The undoped stacks' and crystalline oxides' values were calculated beforehand in the DFT code, with the same PAW files. A threshold shift is the vacuum step of a blank, which is the same stack with a layer of HfO₂, less this stack's.", "check_against_measurements": "This method missed its check: for six elements, differences between mean shifts were 0.32 V off, where 0.25 was allowed and predicting no change gives 0.44. That supports a large change's direction, and not its size. The other quantities are unchecked. No measured shift was compared for Ca. No measured shift was compared for Zr.", "limits": "There is no silicon channel, gate metal or fixed charge, and the layer was put at the interface by hand. The potentials have no explicit long-range electrostatics. PET-MAD's energies favour large dipoles more than r²SCAN's do, so it probably exaggerates differences between layers. The slab's free faces can set its gap. The melt's height is fixed by an assumed volume for each oxide, which the added thickness mostly repeats.", "note": "This is one small glass. Its step scatters from glass to glass by 0.6 to 1.2 V, depending on the layer, so only the mean of many is a prediction. A state's shares are as the DFT code divides it among the atoms, and another division would give other shares.", "zero_of_the_shifts": "The blank only adds HfO₂ to HfO₂, which should shift nothing, yet its vacuum step lies 0.26 ± 0.05 V from that of the stack with no layer, for an unknown cause. So the zero of these shifts is unsure by about that much, and those from the blank were mostly more negative than the measured ones.", "threshold_shift_of_all_cells_V": {"mean": -0.308, "standard_error": 0.065, "cells": 126, "mean_from_the_stack_with_no_layer": -0.053}, "r2SCAN": {"vacuum_step_hafnia_less_silica_eV": -1.099, "slab_gap_eV": 4.221, "highest_filled_state_shares": {"O": 0.93, "Si": 0.0, "Hf": 0.03, "Zr": 0.03, "Ca": 0.0}, "lowest_empty_state_shares": {"O": 0.34, "Si": 0.0, "Hf": 0.2, "Zr": 0.45, "Ca": 0.0}, "threshold_shift_V": 0.008, "largest_force_left_eV_per_angstrom": 0.113, "dopants": {"Ca": {"effective_coordination_number": 4.82, "oxygen_bond_angstrom": 2.37, "share_of_its_oxygens_on_Si": 0.67, "share_of_its_oxygens_on_Hf": 0.33}, "Zr": {"effective_coordination_number": 4.74, "oxygen_bond_angstrom": 2.055, "share_of_its_oxygens_on_Si": 0.43, "share_of_its_oxygens_on_Hf": 0.48}}, "Si_O_Si_bridges": 40, "oxygens_on_one_Si": 16, "O_O_bonds": 0}, "structure_from_the_learned_potentials": {"cell_angstrom": [10.5, 10.5, 29.0], "elements": "O O O Si O O Si Si O O O O O O Si O O Si Si O O O Si O O Si Si Si Si O O O Si Si O O O O O O O O O Si O Si O O O O O O Si Si Si O Si O Si O Si O O Si O Si Si O O O O O O O Hf Hf O O O Hf O O O Hf O Hf Hf O O O O Hf O Hf O O Hf O Hf O Hf O O Hf O Hf O O O O O O Hf O O O O Hf Hf Hf O O O O O Hf O Hf O O O Hf Hf Hf O O Hf O Hf O O O O O O Zr Zr O Ca O Ca Zr O O Zr O O O Zr O Zr O O O O O", "tags": "0101010001001100011110011111000000101000011100110011001110000000111100112121111221111222211111112111122221221222211122112221111212112112212211211111111111111111111111", "positions_angstrom": [[1.491, 1.993, 8.774], [0.872, 3.449, 16.006], [9.067, 2.102, 5.269], [0.622, 0.997, 9.697], [9.126, 8.83, 7.426], [8.204, 10.372, 18.6], [10.117, 4.784, 8.15], [3.852, 3.66, 6.438], [1.049, 8.034, 7.493], [4.524, 8.511, 10.363], [8.272, 7.332, 5.426], [5.706, 0.946, 7.996], [6.825, 2.056, 9.84], [0.495, 10.106, 8.928], [5.2, 6.271, 7.052], [8.322, 10.027, 5.231], [3.523, 3.583, 7.998], [8.498, 5.743, 15.959], [0.855, 5.069, 15.879], [0.165, 3.428, 11.987], [9.605, 9.821, 11.742], [2.605, 4.09, 5.525], [10.39, 8.672, 8.429], [2.232, 2.37, 13.226], [8.516, 4.871, 12.067], [5.53, 2.275, 10.867], [8.683, 0.464, 11.017], [9.966, 4.769, 11.359], [1.323, 4.971, 5.9], [8.034, 4.657, 5.622], [4.728, 7.453, 6.046], [4.507, 6.543, 8.5], [7.152, 0.854, 8.747], [3.943, 8.838, 6.342], [2.32, 7.158, 9.731], [4.949, 4.838, 6.348], [9.926, 4.648, 9.724], [9.481, 3.463, 7.446], [6.614, 1.457, 5.55], [8.233, 0.871, 7.528], [0.058, 4.29, 5.16], [7.658, 10.202, 9.88], [1.767, 7.912, 16.194], [3.706, 7.804, 9.169], [1.112, 4.947, 7.528], [1.286, 8.006, 5.88], [5.276, 1.098, 11.984], [2.333, 3.59, 10.628], [4.82, 10.1, 5.915], [6.773, 6.34, 7.313], [5.785, 3.671, 11.666], [10.338, 7.826, 9.827], [9.26, 3.594, 5.829], [5.319, 1.043, 6.405], [2.884, 2.823, 9.278], [1.805, 8.206, 12.016], [1.59, 2.69, 11.79], [9.29, 6.03, 7.511], [9.034, 8.709, 5.802], [0.013, 8.662, 5.152], [8.076, 6.075, 6.429], [2.578, 8.879, 5.492], [1.52, 6.485, 5.403], [8.101, 0.973, 5.905], [6.633, 2.319, 14.449], [1.117, 7.344, 10.826], [9.514, 9.641, 13.4], [0.475, 6.04, 11.586], [3.565, 8.89, 7.921], [4.25, 2.17, 6.009], [1.46, 1.121, 11.133], [9.608, 1.434, 10.095], [6.875, 5.387, 23.141], [2.177, 4.191, 19.903], [4.163, 5.624, 23.241], [4.455, 8.744, 19.526], [8.392, 5.418, 17.549], [0.535, 10.164, 20.028], [2.732, 6.936, 20.166], [4.279, 1.721, 23.281], [8.187, 0.272, 23.283], [2.837, 9.131, 18.447], [7.788, 3.958, 20.104], [6.527, 0.16, 17.482], [5.295, 0.277, 19.27], [6.944, 7.314, 22.455], [1.38, 3.58, 21.672], [5.241, 7.337, 23.674], [10.46, 3.504, 23.26], [8.148, 7.407, 19.023], [5.175, 1.733, 16.981], [1.326, 3.242, 18.091], [7.911, 9.365, 13.576], [9.431, 8.972, 19.452], [8.199, 1.336, 20.888], [5.127, 4.419, 14.764], [9.537, 9.095, 23.076], [5.381, 6.87, 19.481], [3.898, 5.289, 19.414], [10.09, 3.827, 19.002], [8.791, 2.221, 19.114], [8.003, 8.072, 23.848], [8.29, 6.197, 21.31], [9.153, 5.124, 22.835], [5.67, 1.971, 21.848], [1.336, 0.058, 18.131], [2.693, 2.131, 22.199], [4.873, 5.411, 21.426], [5.821, 8.731, 17.794], [2.308, 5.037, 22.678], [2.957, 0.013, 23.44], [8.462, 9.028, 21.366], [6.365, 3.893, 21.693], [7.924, 1.196, 12.207], [3.386, 9.598, 21.109], [3.459, 6.432, 17.756], [10.236, 6.784, 23.321], [4.152, 8.951, 22.91], [6.623, 6.863, 17.898], [4.29, 2.124, 18.747], [4.61, 3.672, 23.756], [5.471, 0.032, 23.401], [7.998, 3.311, 22.739], [6.422, 10.111, 15.519], [0.126, 7.145, 19.74], [9.172, 5.57, 19.576], [5.08, 3.558, 19.82], [9.364, 1.816, 22.618], [7.769, 4.576, 15.098], [0.185, 0.366, 23.228], [10.117, 0.458, 14.163], [6.552, 0.57, 13.517], [6.807, 0.131, 21.775], [1.642, 7.38, 18.193], [5.706, 5.129, 17.218], [2.856, 7.364, 23.136], [1.666, 0.235, 21.707], [10.475, 1.6, 18.112], [1.272, 6.842, 21.929], [5.777, 8.785, 21.508], [0.28, 1.938, 21.153], [10.499, 5.13, 21.286], [0.814, 8.811, 22.044], [3.378, 3.735, 17.702], [4.534, 7.307, 15.188], [3.959, 5.579, 15.931], [1.43, 1.157, 14.65], [7.545, 2.228, 17.56], [6.47, 8.199, 11.326], [10.308, 8.361, 13.955], [3.443, 9.968, 11.917], [1.704, 8.033, 14.298], [2.432, 1.559, 19.16], [2.082, 5.614, 14.942], [6.324, 3.322, 16.15], [4.166, 2.06, 9.946], [7.566, 7.112, 15.889], [6.501, 6.62, 13.096], [6.218, 8.154, 14.57], [0.156, 8.927, 17.826], [6.78, 4.633, 13.136], [5.412, 9.279, 13.086], [2.016, 1.006, 16.495], [10.002, 5.822, 15.38], [1.02, 5.459, 17.481], [2.33, 9.96, 14.055]]}, "structure_after_r2SCAN": {"cell_angstrom": [10.5, 10.5, 29.0], "elements": "O O O Si O O Si Si O O O O O O Si O O Si Si O O O Si O O Si Si Si Si O O O Si Si O O O O O O O O O Si O Si O O O O O O Si Si Si O Si O Si O Si O O Si O Si Si O O O O O O O Hf Hf O O O Hf O O O Hf O Hf Hf O O O O Hf O Hf O O Hf O Hf O Hf O O Hf O Hf O O O O O O Hf O O O O Hf Hf Hf O O O O O Hf O Hf O O O Hf Hf Hf O O Hf O Hf O O O O O O Zr Zr O Ca O Ca Zr O O Zr O O O Zr O Zr O O O O O", "tags": "0101010001001100011110011111000000101000011100110011001110000000111100112121111221111222211111112111122221221222211122112221111212112112212211211111111111111111111111", "positions_angstrom": [[1.491, 1.993, 8.774], [0.657, 3.442, 15.596], [9.067, 2.102, 5.269], [0.596, 1.013, 9.677], [9.126, 8.83, 7.426], [8.041, 10.394, 18.262], [10.117, 4.784, 8.15], [3.852, 3.66, 6.438], [1.049, 8.034, 7.493], [4.462, 8.532, 10.328], [8.272, 7.332, 5.426], [5.706, 0.946, 7.996], [6.823, 2.105, 9.767], [0.507, 10.096, 8.944], [5.2, 6.271, 7.052], [8.322, 10.027, 5.231], [3.523, 3.583, 7.998], [8.324, 5.778, 15.639], [0.664, 5.07, 15.49], [0.135, 3.482, 11.973], [9.65, 9.902, 11.632], [2.605, 4.09, 5.525], [10.39, 8.672, 8.429], [2.25, 2.461, 13.147], [8.442, 4.93, 11.952], [5.485, 2.31, 10.729], [8.694, 0.526, 10.961], [9.922, 4.815, 11.341], [1.323, 4.971, 5.9], [8.034, 4.657, 5.622], [4.728, 7.453, 6.046], [4.507, 6.543, 8.5], [7.152, 0.854, 8.747], [3.943, 8.838, 6.342], [2.294, 7.09, 9.664], [4.949, 4.838, 6.348], [9.939, 4.658, 9.714], [9.481, 3.463, 7.446], [6.614, 1.457, 5.55], [8.233, 0.871, 7.528], [0.058, 4.29, 5.16], [7.64, 10.224, 9.871], [1.634, 7.893, 15.926], [3.674, 7.788, 9.152], [1.112, 4.947, 7.528], [1.286, 8.006, 5.88], [5.277, 1.139, 11.835], [2.325, 3.645, 10.573], [4.82, 10.1, 5.915], [6.773, 6.34, 7.313], [5.651, 3.756, 11.426], [10.301, 7.8, 9.793], [9.26, 3.594, 5.829], [5.319, 1.043, 6.405], [2.854, 2.832, 9.251], [1.799, 8.275, 11.852], [1.569, 2.774, 11.738], [9.29, 6.03, 7.511], [9.034, 8.709, 5.802], [0.013, 8.662, 5.152], [8.076, 6.075, 6.429], [2.578, 8.879, 5.492], [1.52, 6.485, 5.403], [8.101, 0.973, 5.905], [6.46, 2.39, 14.191], [1.097, 7.33, 10.754], [9.447, 9.63, 13.266], [0.455, 6.068, 11.573], [3.565, 8.89, 7.921], [4.25, 2.17, 6.009], [1.397, 1.192, 11.123], [9.578, 1.481, 9.986], [6.633, 5.398, 22.753], [1.968, 4.17, 19.508], [3.921, 5.635, 22.853], [4.281, 8.798, 19.158], [8.192, 5.409, 17.209], [0.301, 10.184, 19.65], [2.472, 6.879, 19.799], [4.037, 1.733, 22.892], [7.945, 0.284, 22.895], [2.639, 9.109, 18.109], [7.59, 3.963, 19.728], [6.372, 0.202, 17.179], [5.124, 0.289, 18.948], [6.702, 7.326, 22.067], [1.139, 3.591, 21.284], [4.999, 7.348, 23.286], [10.219, 3.516, 22.872], [7.944, 7.412, 18.649], [5.027, 1.749, 16.676], [1.125, 3.221, 17.697], [7.832, 9.341, 13.296], [9.226, 8.95, 19.09], [7.949, 1.349, 20.516], [4.988, 4.498, 14.442], [9.295, 9.106, 22.688], [5.157, 6.91, 19.13], [3.684, 5.285, 19.063], [9.901, 3.825, 18.606], [8.648, 2.201, 18.773], [7.761, 8.084, 23.46], [8.048, 6.208, 20.922], [8.911, 5.135, 22.447], [5.428, 1.982, 21.46], [1.146, 0.037, 17.802], [2.452, 2.142, 21.811], [4.631, 5.422, 21.038], [5.623, 8.749, 17.399], [2.067, 5.048, 22.29], [2.716, 0.025, 23.052], [8.22, 9.039, 20.978], [6.123, 3.904, 21.305], [7.952, 1.294, 12.126], [3.142, 9.603, 20.724], [3.275, 6.418, 17.409], [9.994, 6.795, 22.933], [3.91, 8.962, 22.522], [6.402, 6.884, 17.57], [4.05, 2.125, 18.393], [4.368, 3.683, 23.367], [5.229, 0.043, 23.013], [7.756, 3.322, 22.351], [6.37, 10.139, 15.252], [-0.098, 7.145, 19.388], [8.947, 5.547, 19.213], [4.874, 3.554, 19.44], [9.122, 1.827, 22.23], [7.604, 4.591, 14.81], [-0.057, 0.378, 22.84], [9.978, 0.441, 14.093], [6.529, 0.609, 13.347], [6.565, 0.142, 21.387], [1.44, 7.349, 17.873], [5.497, 5.154, 16.882], [2.614, 7.376, 22.748], [1.424, 0.246, 21.319], [10.291, 1.584, 17.706], [1.031, 6.853, 21.541], [5.536, 8.797, 21.119], [0.001, 1.971, 20.735], [10.261, 5.13, 20.898], [0.573, 8.822, 21.656], [3.184, 3.701, 17.316], [4.252, 7.348, 14.804], [3.747, 5.588, 15.579], [1.28, 1.263, 14.476], [7.4, 2.233, 17.219], [6.468, 8.275, 11.184], [10.266, 8.35, 13.756], [3.41, 10.087, 11.772], [1.694, 8.109, 14.051], [2.224, 1.521, 18.892], [1.901, 5.612, 14.578], [6.176, 3.356, 15.895], [4.102, 2.003, 9.872], [7.393, 7.141, 15.581], [6.347, 6.694, 12.865], [6.005, 8.186, 14.343], [-0.039, 8.921, 17.47], [6.611, 4.707, 12.918], [5.326, 9.362, 12.894], [1.953, 1.142, 16.291], [9.813, 5.845, 15.033], [0.853, 5.43, 17.091], [2.218, 10.07, 13.875]]}, "run_times": ["melt and quench of 2 cells with the learned potential PET-MAD, 64 runs (166 atoms): 1,982 to 6,646 s each on 4 vCPUs (AMD EPYC, Intel Xeon).", "r²SCAN relaxation, 126 runs (166 atoms): 110 to 870 s each on 16 vCPUs (AMD EPYC, Intel Xeon).", "HSE06 single point, 4 runs (166 atoms): 451 to 991 s each on 16 vCPUs (AMD EPYC, Intel Xeon)."]}